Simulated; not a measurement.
{"formula": "Cd2BeO3", "space_group": "Cmc2_1", "property": "point defect", "of": {"defect": "interstitial H"}, "method": {"name": "DD-RSH-CAM supercell at one k-point, with the atoms held where r²SCAN left them after a search in PBEsol, and corrected for its size", "program": "VASP 6.6.1, with our DFT code for the band gap and the permittivities, and pydefect 0.10.1 for the correction", "known_error": "Hydrogen's levels were 0.13 eV from measured ones on average in eight semiconductors."}, "notes": ["Charges from +1 to −1 were calculated, in a supercell of 72 atoms whose images lie 9.9 Å apart. There, at one mean-value k-point, away from Γ, VASP relaxed twelve defect structures with PBEsol, and then, with r²SCAN, the best at each charge that the defect held. A relaxation stops, often at its first step in the second functional, once it is predicted to gain under 4 meV more in the first or 8 meV in the second, and that gain is counted. One that runs out of steps may have up to 50 meV left. The size correction (after Kumagai and Oba) uses a static permittivity of 9.6 to 14.1 by axis.", "VASP then ran DD-RSH-CAM on four of the defect's structures and on the perfect cell, with the atoms held. Those are the states that were stable in r²SCAN or might become so, and the hybrid hasn't tested any other charge. The valence-band top is the perfect cell's highest level, moved by r²SCAN's step from its k-point to the true top, and the gap of 3.1 eV is DD-RSH-CAM's by our DFT code. DD-RSH-CAM's share of exact exchange falls from 100% at short range to 22% at long range, which is the inverse of the crystal's electronic permittivity, and is half way between at 0.3 Å.", "Only its likeliest places were calculated, so a lower one may have been missed. Only the nearest neighbours are listed, so longer bonds may be left out.", "The remaining notes are on the crystal's structure and ground state.", "The gap of an oxide of Zn, Cd, In or tetravalent Sn in r²SCAN is often half the real one."], "caution": "Some of these results are doubtful; see the notes after them.", "values": {"host_band_gap_eV": 3.1, "stable_charges": [1, 0], "transition_levels": [{"charges": "+1/0", "above_valence_band_eV": 3.07, "below_conduction_band_eV": 0.03, "kind": "shallow donor"}]}, "structure": {"cell": {"a": 10.066, "b": 5.78, "c": 4.972}, "sites": [["Cd", "8b", 0.1554, 0.186, 0], ["Be", "4a", 0, 0.3484, 0.4795], ["O", "4a", 0, 0.4127, 0.1562], ["O", "8b", 0.1367, 0.1936, 0.5453]], "relaxed_in": "r²SCAN", "starting_structure": "a calculated one from the Alexandria database"}, "ground_state": {"method": "r²SCAN", "program": "our DFT code", "energy_above_hull_meV_per_atom": 82, "magnetic_order": "none"}, "notes_on_the_results": {"notes": ["As the Fermi level rises through the gap, the defect's charge goes from +1 to 0. (+1/0) is shallow: no deeper state of its electron was found, and a hydrogen-like model with a calculated band mass of 0.26 free-electron masses binds it by roughly 0.03 eV. No negative state was found to be stable in the gap.", "Counting from the valence-band top, the study from r²SCAN's energies, in HSE06's gap of 2.1 eV, has (+1/0) shallow, about 0.03 eV from the conduction-band bottom by a hydrogen-like model.", "At a charge of +1, it has 1 O at 0.98 Å.", "These further numbers aren't settled. Another state at a charge of 0 isn't counted, since some of the charge is in a band. If it is counted, then by DD-RSH-CAM's own states, at +1, 0 and −1, (+1/0) lies 0.15 eV inside the conduction band. The energy of so spread an electron depends on the cell. At its one k-point, the perfect crystal's lowest empty level lies 0.80 eV above the conduction-band bottom, and the electron gains up to 0.41 eV by exchange with itself.", "A shallow level's depth isn't the hybrid's own, since the model takes its mass and permittivity from the study in r²SCAN. In our tests on nine oxides of Zn, Cd or main-group metals, DD-RSH-CAM's gap was always wider than the measured one, by 0.7 eV on average. So this gap may be too wide, and levels may lie nearer one edge or both than is given."]}, "run_times": {"this_property": ["Our DFT code, r²SCAN DFPT permittivity and Born charges with their ground state (12 atoms, 160 k-points, further k-points of its own for the field's response): 65 s on 16 vCPUs (AMD EPYC).", "Our DFT code, RPA@r²SCAN dielectric matrix at one q-point with its ground state (12 atoms, 4 k-points, 1,298 empty bands, 150 eV screening cutoff): 11 s on 16 vCPUs (AMD EPYC).", "Our DFT code, DD-RSH-CAM single point (12 atoms, 150 k-points): 42 s on 16 vCPUs (Intel Xeon 6975P-C).", "Our DFT code, DD-RSH-CAM's screened stand-in single point with band energies (12 atoms, 150 k-points, bands at 3 k-points): 1.8 min on 16 vCPUs (Intel Xeon).", "Our DFT code, r²SCAN single point (12 atoms, 72 k-points): 12 s on 4 vCPUs (Intel Xeon Platinum 8259CL).", "Our DFT code, HSE06 single point with band energies (12 atoms, 150 k-points, bands at 3 k-points): 47 s on 16 vCPUs (AMD EPYC).", "Our DFT code, r²SCAN single point with band energies (12 atoms, 150 k-points, bands at 4 k-points): 7 s on 4 vCPUs (AMD EPYC 9R45).", "Our DFT code, r²SCAN DFPT Γ-point phonons, permittivity and Born charges with their ground state (12 atoms, 160 k-points, further k-points of its own for the field's response): 1.7 min on 16 vCPUs (AMD EPYC).", "pydefect, finite-size charge corrections, 14 runs: 2 to 5 s each on 4 vCPUs, summing to 46 s.", "Its runs, timed or not, include those on the perfect crystal, and the semilocal search for the defect's structures."]}}